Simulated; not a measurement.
{"material": "3 layers of WS₂, stacked as AbA CaC AbA, in a vertical field", "series": ["3 layers of WS₂, stacked as AbA CaC AbA: the vertical field changes"], "method": "Plane-wave PAW DFT in VASP, for free-standing layers, in r²SCAN+rVV10, rev-vdW-DF2 and LDA at 380 eV and 12×12 k-points. Each method's structures were relaxed with no field or carriers, and their atoms are held, so only the electrons respond. A uniform field is applied across the layers, with a dipole correction. The stated field is the one in the vacuum, which is D/ε₀, and is positive upward. HSE06 gives single points on the r²SCAN+rVV10 structures, at 350 eV and 9×9 k-points. Levels are generalised Kohn–Sham ones, on the mesh and the lines of symmetry, or for HSE06 on its mesh and at the main method's edges and valleys. There is no spin or spin–orbit coupling. Each layer's type of structure is assumed, and it may never have been made in that form. The FFT grids are set by hand, so that compared runs share them, and VASP warns wherever one is under its accurate size.", "definitions": "A stacking's letters are its planes' sites from the bottom, with capitals for the anions and a space between layers. The potential's step is the electrostatic potential in the vacuum above less that below, and so is positive where the dipole points up. Here the applied field's own drop is taken out, so the step has the layers' own dipole and the induced one. The screened thickness is the step's slope against the field, which for a uniform slab is its thickness times 1 − 1/ε. A gap is null where it wasn't calculated, or where the vacuum's own levels come near the conduction edge. Each list runs over the stated points.", "known_errors": ["The response to a field wasn't checked against measurements. With no field, r²SCAN+rVV10's steps are 10% off measured ones in bilayers and 20% in thicker stacks, for BN and dichalcogenides. It puts MoS₂'s above those of WS₂, MoSe₂ and WSe₂, where the one study of all four puts it lowest.", "With the atoms held, the lattice's own response is missing.", "Band edges and gaps weren't checked against measurements. These methods' gaps, HSE06's included, are usually under a free layer's quasiparticle gap."], "fields_V_per_nm": [-2, -1, -0.4, 0, 0.4, 1, 2], "stack": {"potential's_step_mV": {"r²SCAN+rVV10": [-3059.1, -1529.4, -611.8, 0.0, 611.8, 1529.4, 3059.1], "rev-vdW-DF2": [-3118.3, -1559.0, -623.7, 0.0, 623.7, 1559.0, 3118.3], "LDA": [-3105.2, -1552.5, -621.0, 0.0, 621.0, 1552.5, 3106.2], "HSE06": [-3024.4, null, null, 0.0, null, null, 3024.3]}, "screened_thickness_A": {"r²SCAN+rVV10": 15.3, "rev-vdW-DF2": 15.59, "LDA": 15.53, "HSE06": 15.12}, "gap_eV": {"r²SCAN+rVV10": [1.15, 1.308, 1.38, 1.383, 1.38, 1.308, 1.15], "rev-vdW-DF2": [1.123, 1.194, 1.215, 1.219, 1.215, 1.194, 1.123], "LDA": [1.051, 1.099, 1.113, 1.116, 1.113, 1.099, 1.051], "HSE06": [1.519, null, null, 1.776, null, null, 1.518]}}, "r²SCAN+rVV10_structure_of_the_stack": {"cell_A": [[2.7482, -1.5867, 0.0], [2.7482, 1.5867, 0.0], [0.0, 0.0, 30.0]], "fractional_positions": {"S": "0.0000 0.0000 0.2392; 0.0000 0.0000 0.3435; 0.6667 0.6667 0.4478; 0.6667 0.6667 0.5522; 0.0000 0.0000 0.6565; 0.0000 0.0000 0.7608", "W": "0.3333 0.3333 0.2913; 0.0000 0.0000 0.5000; 0.3333 0.3333 0.7087"}}, "run_times": ["r²SCAN+rVV10 relaxation in VASP, 2 runs (3 atoms): 62 to 94 s each on 8 vCPUs (AMD EPYC).", "r²SCAN+rVV10 relaxation in VASP (9 atoms): 326 s on 16 vCPUs (AMD EPYC).", "r²SCAN+rVV10 single point and bands in a field in VASP, 6 runs (9 atoms): 196 to 743 s each on 16 vCPUs (AMD EPYC, Intel Xeon).", "r²SCAN+rVV10 single point and bands in VASP (9 atoms): 251 s on 16 vCPUs (AMD EPYC).", "rev-vdW-DF2 relaxation in VASP, 2 runs (3 to 9 atoms): 80 to 170 s each on 8 vCPUs (AMD EPYC).", "rev-vdW-DF2 single point and bands in a field in VASP, 6 runs (9 atoms): 94 to 322 s each on 16 vCPUs (AMD EPYC, Intel Xeon).", "rev-vdW-DF2 single point and bands in VASP (9 atoms): 137 s on 16 vCPUs (Intel Xeon).", "LDA relaxation in VASP, 2 runs (3 to 9 atoms): 35 to 193 s each on 8 vCPUs (AMD EPYC).", "LDA single point and bands in a field in VASP, 6 runs (9 atoms): 98 to 256 s each on 16 vCPUs (AMD EPYC).", "LDA single point and bands in VASP (9 atoms): 161 s on 16 vCPUs (AMD EPYC).", "HSE06-D3(BJ) single point in VASP, 3 runs (9 atoms): 2,954 to 6,126 s each on 32 vCPUs (AMD EPYC, Intel Xeon)."]}